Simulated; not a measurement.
{"formula": "Hf2Rh5Ir", "space_group": "Pbam", "property": "optical response and colour of a metal", "method": {"name": "r²SCAN", "program": "dft", "known_error": "In our tests on 21 metals, its reflectance near 633 nm missed the measured one by 4 percentage points in the median, but by 19 to 28 in copper, TiN and AuAl₂, and in an earlier test by 38 in VN."}, "notes": ["The spectrum is that of independent particles, without local fields or spin–orbit coupling. The free electrons' damping isn't calculated, but taken as 0.1 eV. The transitions between bands are smeared by 0.1 eV, and their lifetimes, which would smooth peaks and dips, are left out.", "A reflectance is a flat surface's at normal incidence, and the colour is that of its mirror reflection in daylight. They and ε are means over polarisations. The film is free-standing and has that mean ε, and the sunlight is AM1.5G. The sphere is far smaller than the wavelength, and a value for a range is a mean over photon energy. The dip is the lowest clear local minimum from 390 to 750 nm, and its place is only rough.", "The lowest plasmon is taken as the first energy at which ε₁ rises through zero with an ε₂ under 2, or under 5 if that zero is sharp. The strongest peak of energy loss can lie far higher. Over 8 eV ε₁ often grazes zero, so the plasmon can be many eV wide, and another zero could have counted. Its energy hasn't been tested against measurement."], "structure": {"cell": {"a": 5.543, "b": 11.088, "c": 3.922}, "sites": [["Hf", "4g", 0.2484, 0.1256, 0], ["Rh", "2b", 0, 0, 0.5], ["Rh", "4g", 0.2489, 0.3759, 0], ["Rh", "4h", 0.0015, 0.7489, 0.5], ["Ir", "2d", 0, 0.5, 0.5]], "relaxed_in": "r²SCAN", "starting_structure": "a guess, made by putting other elements into another crystal's structure, and relaxing or resizing it with learned potentials"}, "values": {"unscreened_plasma_energy_of_free_electrons_eV": 5.27, "least_unscreened_plasma_energy_over_polarisations_eV": 5.08, "polarisation_of_plasmon_and_onset": "none, as they are those of the mean ε", "lowest_plasmon_eV": 10.32, "interband_onset_eV": null, "reflectance_percent": {"450 nm": 52, "550 nm": 50, "633 nm": 66, "650 nm": 66}, "permittivity_at_633_nm": {"ε1": -11, "ε2": 22}, "dip_in_reflectance": {"wavelength_nm": 510, "reflectance_percent": 37}, "interband_ε2": {"0.5 eV": 41, "0.75 eV": 35, "1 eV": 51, "1.25 eV": 45, "1.5 eV": 36, "2 eV": 20, "3 eV": 25, "5 eV": 12}, "plasmonic_quality_−ε1/ε2_at_633_nm": 0.5, "colour_CIELAB": {"L*": 77, "a*": 17, "b*": 2, "C*": 17}, "sunlight_absorbed_by_an_opaque_piece_percent": 37, "daylight_through_a_10_nm_film_percent": 32, "width_of_hyperbolic_range_eV": 0.0, "absorption_of_a_small_sphere_in_water_um2_per_um3": {"400 to 700 nm": 12, "700 to 1350 nm": 3.6}, "mean_interband_ε2_from_800_to_2500_nm": 42}, "ground_state": {"method": "r²SCAN", "program": "dft", "energy_above_hull_meV_per_atom": 0, "magnetic_order": "none"}, "notes_on_the_results": {"notes": ["The free electrons' plasma energy is 5.27 eV (5.5 along a, 5.1 along b and 5.2 along c). The mean ε₁ first rises through zero at 2.33 eV, but with an ε₂ of 11 that is too damped to count as a plasmon. The lowest zero that is sharp, or has little loss, is the plasmon at 10.32 eV.", "Up to 8 eV, the mean ε₂ of the transitions between bands has local peaks of 51 at 1.0 eV, 27 at 2.9 eV and 24 at 3.9 eV. It is already over 1 at 0.3 eV, the lowest energy that is looked at, so no onset is given. A clear window, in which it stays under 1 just above the plasmon, is looked for only where the plasmon lies under 5 eV.", "Between 0.5 and 5 eV, a small sphere of it in water absorbs with its most prominent peak at 2.30 eV, where its cross-section for each volume is 21 μm² per μm³ and ε is −1.1 + 11i for the polarisation that absorbs most. By 5 eV that cross-section has risen further, to 37. The sphere's plasmon needs ε₁ near −3.5 and a small ε₂."]}, "run_times": {"this_property": ["r²SCAN single point with independent-particle optics (16 atoms, 252 k-points, 126-point k-mesh for the optics, 312 bands, k·p interpolation between the k-points): 13 min on 4 vCPUs (Intel Xeon)."]}}